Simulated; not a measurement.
{"formula": "Zr4FeCoAs2", "space_group": "Pm", "property": "altermagnetism and spin splitting", "method": {"name": "r²SCAN", "program": "dft", "known_error": "Its classing of a given order agreed with a second analysis for all 137 antiferromagnets in our tests, so it is as sure as the calculated order and structure."}, "notes": ["The remaining notes are on the crystal's structure and ground state.", "r²SCAN puts the magnetic metals Cr, Fe and Co too low in energy beside many of their compounds, so one that has been made can seem unstable, most of all where that element is among its competing phases.", "r²SCAN can give a metal moments that are too large, or that the real one lacks, and can choose the wrong order."], "values": {"is_altermagnet": false, "largest_spin_moment_within_a_sphere_μB": 2.17}, "structure": {"cell": {"a": 5.388, "b": 3.688, "c": 7.643, "beta": 109.68}, "sites": [["Zr", "1a", 0, 0, 0], ["Zr", "1a", 0.4587, 0, 0.4663], ["Zr", "1b", 0.064, 0.5, 0.6347], ["Zr", "1b", 0.5361, 0.5, 0.1211], ["Fe", "1a", 0.3892, 0, 0.8431], ["Co", "1b", 0.1367, 0.5, 0.2646], ["As", "1a", 0.8977, 0, 0.3437], ["As", "1b", 0.6354, 0.5, 0.7647]], "relaxed_in": "r²SCAN", "starting_structure": "a calculated one from the Open Quantum Materials Database"}, "ground_state": {"method": "r²SCAN", "program": "dft", "energy_above_hull_meV_per_atom": 99, "magnetic_order": "antiferromagnetic"}, "notes_on_the_results": {"notes": ["In the calculated order, spins are parallel out to 7.38 Å, and opposed in all of the Fe–Fe pairs at 7.64 Å and in all at 7.73 Å. The real crystal's pattern can be another.", "It isn't an altermagnet, since a translation takes one spin's atoms to the other's, which makes the two spins' bands the same at every k-point. None of the orders that were searched is one."]}}